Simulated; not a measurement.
{"formula": "Ba5Re3O15Cl", "space_group": "P6_3cm", "property": "doping limits", "method": {"name": "r²SCAN supercells of the charged native defects, at one k-point, corrected for their size, and set against HSE06's band edges", "program": "VASP 6.6.1, with our DFT code for the band edges and the permittivity, and pydefect 0.10.1 for the correction", "known_error": "Where two crystals' limits differed by 0.75 eV or more, the one with the lower value had reached the higher measured carrier density in 26 of 26 p-type pairs, mostly against three oxides, and 36 of 47 n-type ones, and in wide gaps the limits can be too hopeful by 0.7 eV or more."}, "notes": ["The limits are from vacancies of Ba, Re, O and Cl; the vacancy of a whole ReO₅ ion; interstitial Ba, Re, O and Cl; the antisites O on Ba, O on Re, Cl on O, Cl on Ba, Cl on Re, Ba on O, Ba on Cl, Re on O, Re on Cl, Re on Ba and O on Cl. Net charges are in brackets, with any spin. With its electrons paired, each is taken at its usual charges, or, if it has none, at growing charges of both signs, up to one that is too great for it, and beyond 4 only as far as its ions' full charges lead. Unpaired electrons are tried where one of those states has a level for them. A listed state needn't be the defect's stable one anywhere in the gap, and at a high charge may include carriers that the host traps beside it. No molecular ion was calculated as an interstitial. The supercell has 96 atoms, and its images lie 11.0 Å apart. There, at one mean-value k-point, away from Γ, VASP relaxed 180 defect structures with PBEsol, and then, with r²SCAN, each defect's best at each charge that it held. A relaxation stops, often at its first step in the second functional, once it is predicted to gain under 4 meV more in the first or 8 meV in the second, and that gain is counted. One that runs out of steps may have up to 50 meV left. The size correction (after Kumagai and Oba) uses a static permittivity of 10.9 to 12.0 by axis.", "A limit is the Fermi level at which the first of these native defects costs nothing, and says nothing of whether a dopant dissolves or is shallow. The growth may be as rich in Cl as the element is at 0 K, and isn't limited by the hot gas.", "The remaining notes are on the crystal's structure and ground state.", "The gap in r²SCAN is typically 20 to 30% too narrow, by our tests."], "values": {"host_band_gap_eV": 4.1, "p_type_limit_above_valence_band_eV": null, "n_type_limit_below_conduction_band_eV": null, "growth_for_these_limits": "the best for each doping", "are_only_lower_bounds": true}, "structure": {"cell": {"a": 10.963, "c": 7.811}, "sites": [["Ba", "4b", "1/3", "2/3", 0], ["Ba", "6c", 0.2632, 0, 0.2396], ["Re", "6c", 0.3916, 0, 0.7946], ["O", "6c", 0.2965, 0, 0.6165], ["O", "12d", 0.1304, 0.5527, 0.2551], ["O", "12d", 0.1316, 0.3897, 0.9353], ["Cl", "2a", 0, 0, 0.4565]], "relaxed_in": "r²SCAN", "starting_structure": "a calculated one from the Materials Project"}, "ground_state": {"method": "r²SCAN", "program": "our DFT code", "energy_above_hull_meV_per_atom": 0, "magnetic_order": "none"}, "notes_on_the_results": {"notes": ["Aligned by the mean electrostatic potential, HSE06's valence-band top lies 0.75 eV below r²SCAN's, and its conduction-band bottom 0.34 eV above r²SCAN's, whose gap is 3.01 eV with the supercell's settings. These values leave out spin–orbit coupling, which narrows the ground state's gap by 0.03 eV. HSE06 can make a gap this wide too narrow, and both limits too hopeful. In our tests the limits were up to 0.7 eV too hopeful in main-group oxides and nitrides, and the gaps fell shortest in salts, while those of titanates and a tantalate were about right. The chemical potentials are bounded by the crystal's competing phases, calculated in our DFT code with r²SCAN at 0 K, and by O₂ at 1000 K and 1 bar, with free energies from CODATA and the NIST-JANAF tables. Any lower form of its own formula is ignored.", "p-type limit: not settled, since a calculation gave no energy for interstitial Re (7+) and Re on Ba (5+), which might pin first. The structures that did settle put it at 1.51 eV or more, counted from the valence-band top into the gap. With the Fermi level at that value, the ReO₅ vacancy (3+), the O vacancy (2+) and the Cl vacancy (+) cost nothing. This is with chemical potentials, counted from the elements at 0 K, of −5.45 eV for Ba, −5.51 eV for Re, −1.10 eV for O and −1.87 eV for Cl, in equilibrium with O₂ gas at 1000 K and 1 bar.", "In that growth, with the Fermi level at the valence-band top, the formation energies, in the order in which the donors would pin it, are −4.52 eV for the ReO₅ vacancy (3+), −3.01 eV for the O vacancy (2+), −1.51 eV for the Cl vacancy (+), −3.42 eV for Ba on O (4+), −2.45 eV for Ba on Cl (3+), −0.80 eV for the O vacancy (+, spin 1/2), −0.27 eV for interstitial Ba (2+), −0.24 eV for Re on O (6+, spin 1/2), −0.03 eV for Cl on O (+), 0.30 eV for Re on O (5+), 1.69 eV for Re on O (4+, spin 1/2), 1.65 eV for Ba on O (2+), 3.82 eV for Re on O (3+, spin 1), 1.54 eV for interstitial Cl (+), 5.18 eV for Re on Cl (3+, spin 5/2), 2.92 eV for interstitial Ba (+, spin 1/2), 6.11 eV for Re on O (2+, spin 1/2), 8.07 eV for Re on Cl (2+, spin 2), 4.39 eV for Cl on Ba (+), 4.83 eV for Ba on O (+, spin 1/2), 5.13 eV for Cl on Re (+, spin 1/2), 8.44 eV for Re on O (+, spin 1) and 11.22 eV for Re on Cl (+, spin 3/2). For Cl on Ba (3+) and Ba on Cl (2+) there is only a rough estimate from PBEsol, by which each would pin the Fermi level later. Around the ReO₅ vacancy (3+), its 8 nearest Ba (at first 3.72 to 4.10 Å away) move by 0.1 to 0.4 Å outwards, and its nearest Re (at first 4.53 Å away) moves about 0.15 Å inwards, counted from where the ion's middle was.", "n-type limit: not settled, since a calculation gave no energy for the Cl vacancy (−), the Re vacancy (7−) and interstitial O (2−), which might pin first. The structures that did settle put it at −0.86 eV or more, counted from the conduction-band bottom into the gap. Only with the Fermi level at that value would the Ba vacancy (2−) cost nothing. This is with chemical potentials, counted from the elements at 0 K, of −3.10 eV for Ba, 0.00 eV for Re, −2.92 eV for O and −2.92 eV for Cl, in equilibrium with elemental Re, solid Ba₁₁Re₄O₂₄ (structure by analogy) and solid Ba₃ReO₅Cl₂ from OQMD. The limit depends on how stable solid Ba₁₁Re₄O₂₄ and solid Ba₃ReO₅Cl₂ really are, for which only a predicted structure was used.", "In that growth, with the Fermi level at the conduction-band bottom, the formation energies, in the order in which the acceptors would pin it, are 1.72 eV for the Ba vacancy (2−), 1.32 eV for O on Cl (−), 1.89 eV for interstitial Cl (−), 5.48 eV for Cl on Ba (2−, spin 1/2), 11.51 eV for Cl on Re (4−), 5.88 eV for O on Ba (2−), 11.62 eV for Cl on Re (3−, spin 1/2), 4.09 eV for Re on O (−), 12.54 eV for O on Re (3−), 9.93 eV for Re on Cl (2−), 11.58 eV for Cl on Re (2−), 11.61 eV for O on Re (2−, spin 1/2), 6.60 eV for Cl on Ba (−), 7.21 eV for O on Ba (−, spin 1/2), 12.21 eV for Cl on Re (−, spin 1/2) and 12.83 eV for O on Re (−). Where a defect costs more at a greater charge, by these energies it never takes that charge with the Fermi level in the gap. For a lower form of O on Ba (2−) there is only a rough estimate from PBEsol, by which it would pin the Fermi level later. Around the Ba vacancy (2−), its 9 nearest O (at first 2.76 to 3.23 Å away) move by 0.1 to 0.3 Å outwards, and its nearest Cl (at first 3.35 Å away) moves about 0.25 Å outwards.", "O on Ba (4+), O on Ba (3+), Cl on Ba (2+), Cl on Re (2+) and the Ba vacancy (−) are left out, since each doesn't hold that charge here, and takes electrons from the valence band or from distant atoms. Ba on O (3+), Ba on Cl (+), Ba on Cl (3−), Re on Cl (4−) and Re on Cl (−) are left out, since each doesn't hold that charge here, and gives electrons to the conduction band or to distant atoms. O on Ba (2+), O on Re (+), O on Re (3+), Re on O (7+), Re on Cl (4+), Re on Cl (6+), Re on Cl (8+), O on Ba (4−), O on Re (5−), O on Re (7−), Cl on Ba (3−), Cl on Re (6−), Cl on Re (8−), Ba on O (2−), Ba on O (4−), Ba on Cl (−), Ba on Cl (2−), Re on O (3−) and Re on Cl (3−) are left out, since each gave no energy, so a limit may in truth lie deeper in the gap. Whether a defect holds a charge was tested only in PBEsol or r²SCAN, so a state that is left out might be held with the Fermi level between r²SCAN's band edge and HSE06's. One of the runs for each of O on Ba (4+), Cl on Ba (+), Cl on Ba (3+), Cl on Re (2+), Ba on O (3+), Ba on Cl (+), Re on O (3+, spin 1), Re on O (5+), Re on O (2+, spin 1/2), Re on Cl (2+, spin 2), O on Re (3−), Cl on Re (2−), Cl on Re (4−), Ba on Cl (3−), Re on O (−), Re on Cl (2−) and Re on Cl (4−) gave no usable energy, so a cheaper form may have been missed. A hole or an electron in a wide orbital that is made of a band's own states is taken to move with that band's edge from r²SCAN to HSE06. The formation energies above include that change, which is 0.68 eV for Re on Cl (2−)."]}, "run_times": {"this_property": ["Our DFT code, r²SCAN single point (48 atoms, 3×3×3 k-mesh): 29 s on 4 vCPUs (AMD EPYC 9R45).", "Our DFT code, HSE06 single point with band energies (48 atoms, 12 k-points, bands at 1 k-point): 3.5 min on 32 vCPUs (Intel Xeon).", "Our DFT code, r²SCAN single point with band energies (48 atoms, 36 k-points, bands at 4 k-points): 27 s on 16 vCPUs (Intel Xeon).", "Our DFT code, r²SCAN DFPT Γ-point phonons, permittivity and Born charges with their ground state (48 atoms, 3×3×3 k-mesh, further k-points of its own for the field's response): 11 s on one H100 GPU.", "pydefect, finite-size charge corrections, 142 runs: 2 to 4 s each on 4 vCPUs, summing to 6.4 min.", "Its runs, timed or not, include those on the perfect crystal, and any on an element, but not those behind its hull of competing phases."]}}